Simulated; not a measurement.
{"formula": "Al4CO4", "space_group": "Cmc2_1", "property": "point defect", "of": {"defect": "Mg on Al's site", "site": ["Al", "4a", 0, 0.0619, 0]}, "method": {"name": "DD-RSH-CAM supercell at one k-point, with the atoms held where r²SCAN left them after a search in PBEsol, and corrected for its size", "program": "VASP 6.6.1, with our DFT code for the band gap and the permittivities, and pydefect 0.10.1 for the correction", "known_error": "Four deep acceptors' levels were 0.4 to 1.2 eV deeper than measured."}, "notes": ["VASP then ran DD-RSH-CAM on four of the defect's structures and on the perfect cell, with the atoms held. Those are the states that were stable in r²SCAN or might become so, and the hybrid hasn't tested any other charge. The valence-band top is the perfect cell's highest level, moved by r²SCAN's step from its k-point to the true top, and the gap of 6.7 eV is DD-RSH-CAM's by our DFT code. DD-RSH-CAM's share of exact exchange falls from 100% at short range to 32% at long range, which is the inverse of the crystal's electronic permittivity, and is half way between at 0.4 Å.", "This Mg has no valence electron left to give once the defect's charge is −1, so at +1 the further holes are on the host's atoms, some of which may have formed a new bond. Only the nearest neighbours are listed, so longer bonds may be left out.", "The remaining notes are on the crystal's structure and ground state.", "The gap in r²SCAN is typically 20 to 30% too narrow, by our tests."], "caution": "Some of these results are doubtful; see the notes after them.", "values": {"host_band_gap_eV": 6.71, "stable_charges": [1, 0, -1], "further_charges_may_be_stable": true, "transition_levels": [{"charges": "+1/0", "above_valence_band_eV": 0.93, "below_conduction_band_eV": 5.79}, {"charges": "0/-1", "above_valence_band_eV": 3.21, "below_conduction_band_eV": 3.51}]}, "structure": {"cell": {"a": 5.738, "b": 8.539, "c": 9.095}, "sites": [["Al", "4a", 0, 0.0619, 0], ["Al", "4a", 0, 0.3986, 0.0804], ["Al", "8b", 0.2288, 0.3359, 0.7904], ["C", "4a", 0, 0.1952, 0.1747], ["O", "4a", 0, 0.1952, 0.8448], ["O", "4a", 0, 0.4418, 0.7008], ["O", "8b", 0.2449, 0.0652, 0.4661]], "relaxed_in": "r²SCAN", "starting_structure": "a measured one from the Crystallography Open Database"}, "ground_state": {"method": "r²SCAN", "program": "our DFT code", "energy_above_hull_meV_per_atom": 0, "magnetic_order": "none"}, "notes_on_the_results": {"notes": ["Charges from +1 to −1 were calculated, in a supercell of 72 atoms whose images lie 10.3 Å apart. There, at one mean-value k-point, away from Γ, VASP relaxed ten defect structures with PBEsol, and then, with r²SCAN, the best at each charge that the defect held. A relaxation stops, often at its first step in the second functional, once it is predicted to gain under 4 meV more in the first or 8 meV in the second, and that gain is counted. One that runs out of steps may have up to 50 meV left. The size correction (after Kumagai and Oba) uses a static permittivity of 5.7 to 6.3 by axis. Of three sites it is on the one that is lowest at a charge of −1, by 0.02 and 0.20 eV in PBEsol. Its other charges were started only there, and on another site its levels may differ.", "As the Fermi level rises through the gap, the defect's charge goes from +1 to 0, then −1. (+1/0) lies 0.93 eV above the valence-band top and 5.79 eV below the conduction-band bottom. (0/−1) lies 3.21 eV above the valence-band top and 3.51 eV below the conduction-band bottom.", "Counting from the valence-band top, the study from r²SCAN's energies, in HSE06's gap of 5.2 eV, has (0/−1) at 2.60 eV. That puts (0/−1) 2.58 eV below HSE06's conduction-band bottom. That study's energy at a charge of 0 isn't plain r²SCAN's, whose self-interaction tends to spread a carrier. The trapped hole's energy is taken from its orbital, as calculated in the same structure without that carrier.", "At a charge of −1, it has 3 O at 1.93 to 1.96 Å and 1 C at 2.12 Å, where Al had 3 O at 1.81 Å and 1 C at 1.96 Å. At a charge of 0, with one unpaired electron and 75% of the atoms' spin on one C, it has 3 O at 1.90 Å and 1 C at 2.27 Å, where Al had 3 O at 1.81 Å and 1 C at 1.96 Å. At a charge of +1, it has 3 O at 1.87 to 1.91 Å, where Al had 3 O at 1.81 Å and 1 C at 1.96 Å, and one C atom has moved 1.0 Å away from the defect's site.", "With self-interaction taken out, the study in r²SCAN traps a hole 2.60 eV from the valence-band top, at a charge of 0. Methods can differ by half an eV or more on such a carrier, even on one structure.", "No starting structure put a second hole into the first one's distortion, so a state with two may lie lower than any here, which would deepen its level or add one.", "In the study in r²SCAN, the last hole at a charge of +1 is bound hardly more deeply, if at all, than one that traps itself in the perfect crystal, which gains 0.84 eV with its self-interaction avoided. So it may belong or pass to the host, and that charge may not be stable. In our tests on nine oxides of Zn, Cd or main-group metals, DD-RSH-CAM's gap was always wider than the measured one, by 0.7 eV on average. So this gap may be too wide, and levels may lie nearer one edge or both than is given."]}, "run_times": {"this_property": ["Our DFT code, r²SCAN DFPT permittivity and Born charges with their ground state (18 atoms, 48 k-points, further k-points of its own for the field's response): 12 s on 16 vCPUs (AMD EPYC).", "Our DFT code, RPA@r²SCAN dielectric matrix at one q-point with its ground state (18 atoms, 3 k-points, 929 empty bands, 150 eV screening cutoff): 20 s on 16 vCPUs (AMD EPYC).", "Our DFT code, DD-RSH-CAM single point (18 atoms, 32 k-points): 37 s on 16 vCPUs (AMD EPYC).", "Our DFT code, DD-RSH-CAM's screened stand-in single point with band energies (18 atoms, 32 k-points, bands at 2 k-points): 44 s on 16 vCPUs (AMD EPYC).", "Our DFT code, r²SCAN single point (18 atoms, 48 k-points): 21 s on 4 vCPUs (Intel Xeon).", "Our DFT code, HSE06 single point with band energies (18 atoms, 32 k-points, bands at 2 k-points): 55 s on 16 vCPUs (Intel Xeon).", "Our DFT code, r²SCAN single point with band energies (18 atoms, 108 k-points, bands at 4 k-points): 9 s on 4 vCPUs (AMD EPYC).", "Our DFT code, r²SCAN DFPT Γ-point phonons, permittivity and Born charges with their ground state (18 atoms, 48 k-points, further k-points of its own for the field's response): 18 s on 16 vCPUs (AMD EPYC).", "pydefect, finite-size charge corrections, 18 runs: 2 to 3 s each on 4 vCPUs (AMD EPYC), summing to 51 s.", "Its runs, timed or not, include those on the perfect crystal, and the semilocal search for the defect's structures."]}}